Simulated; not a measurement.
{"formula": "Ag2MnS3", "space_group": "Cc", "property": "orbital make-up of the electronic states", "method": {"name": "r²SCAN, with Löwdin's projections of the states", "program": "our DFT code", "known_error": "In our tests on 61 crystals, our DFT code and VASP agreed within 0.05 eV on a centre and 1 point on a share nine times in ten, but another choice of orbitals often changes a share by 10 to 60% of itself, and typically moves a centre by 0.1 eV, or by 0.3 for an early metal's d and 0.7 for a metal's p."}, "notes": ["Our DFT code projects the states on free atoms' orbitals, made orthogonal by Löwdin's method, and our own script averages over energy, so counts and shares are approximate.", "A shell's centre is the mean energy of the middle 80% of its filled states, over all its element's atoms, and its marks are the means around their 10% and 90% points. Its count includes its share of the bonds, so a formally empty shell has one too.", "Energies are from the Fermi level, and states are counted down to −12 eV, or −17 for S 3p. A shell may have gaps between its marks, so its centre is a mean and needn't be a level. Weight in a distant band can pull a mark far out, and the centre too.", "Densities of states are of both spins, and are converged to about 5%, except beside narrow peaks and in dips. Those at the Fermi level are averaged over about 0.1 eV, so beside a steep edge they take in its tail.", "The rest of the states lies in shells that aren't named, such as most elements' outer s, or in no orbital, as between the atoms. Most metals' empty p shells aren't projected on, so their neighbours' counts and shares take in part of that weight.", "The remaining notes are on the crystal's structure and ground state.", "Without a U, r²SCAN can turn an insulating sulfide or selenide with moments into a metal, as r²SCAN did GaV₄S₈ in our tests, though most such metals had no gap in HSE06 either.", "r²SCAN can give a metal moments that are too large, or that the real one lacks, and can choose the wrong order."], "structure": {"cell": {"a": 6.693, "b": 11.978, "c": 6.797, "beta": 107.64}, "sites": [["Ag", "4a", 0, 0.0889, 0], ["Ag", "4a", 0.0183, 0.2523, 0.507], ["Mn", "4a", 0.4988, 0.0804, 0.4933], ["S", "4a", 0.1098, 0.4293, 0.3471], ["S", "4a", 0.1248, 0.2681, 0.8904], ["S", "4a", 0.153, 0.0816, 0.3835]], "relaxed_in": "r²SCAN", "starting_structure": "a calculated one from the Open Quantum Materials Database"}, "values": {"filled_shells": {"Ag 4d": {"electrons_per_atom": 9.7, "centre_eV": -3.65, "lower_mark_eV": -4.9, "upper_mark_eV": -1.6}, "Mn 3d": {"electrons_per_atom": 5.3, "centre_eV": -3.07, "lower_mark_eV": -4.8, "upper_mark_eV": -0.9}, "S 3p": {"electrons_per_atom": 4.8, "centre_eV": -3.22, "lower_mark_eV": -5.1, "upper_mark_eV": -0.7}}, "states_at_the_fermi_level_per_eV_per_atom": 0.39, "mean_states_per_eV_per_atom_in_ranges_from_the_fermi_level": {"−1.5 to 0 eV": 0.76, "−0.3 to 0 eV": 0.39, "0 to 0.3 eV": 0.42, "0 to 1.5 eV": 0.22}, "shares_at_the_fermi_level_percent": {"S 3p": 60, "Mn 3d": 21, "Ag 4d": 14, "the rest": 6}, "states_at_the_fermi_level_per_eV_per_atom_of_its_element": {"Ag 4d": 0.16, "Mn 3d": 0.49, "S 3p": 0.47}}, "ground_state": {"method": "r²SCAN", "program": "our DFT code", "energy_above_hull_meV_per_atom": 99, "magnetic_order": "ferromagnetic"}, "repeats": [{"of": "the analysis of the shells", "report": ["Our own script projected VASP's r²SCAN states of our DFT code's structure on free atoms' orbitals, made orthogonal by Löwdin's method, so counts and shares are approximate.", "Filled states per atom, of the shells that this analysis covers, with their centre, and in brackets their mean energies around the 10% and the 90% mark: Ag 4d, 9.7 electrons at −3.64 eV (−4.90 to −1.61); Mn 3d, 5.3 electrons at −3.07 eV (−4.82 to −0.90); S 3p, 4.8 electrons at −3.22 eV (−5.05 to −0.68).", "Energies are from the Fermi level, and states are counted down to −12 eV, or −17 for S 3p. A shell may have gaps between its marks, and a little weight in a distant band can pull either one far out."]}, {"of": "the analysis of the Fermi level", "report": ["Our own script projected VASP's r²SCAN states of our DFT code's structure on free atoms' orbitals, made orthogonal by Löwdin's method, so counts and shares are approximate.", "States at the Fermi level, per eV and per atom of each element: Ag 4d 0.164, Mn 3d 0.488 and S 3p 0.468. So the states there are 14% Ag 4d, 21% Mn 3d, 60% S 3p and 6% in other orbitals.", "All the states, of both spins, per eV and atom: 0.392 at the Fermi level. Below it they average 0.385 over 0.3 eV and 0.758 over 1.5 eV, and above it 0.418 and 0.222.", "Within 1.5 eV of the Fermi level, and averaged over about 0.1 eV, that density is highest (0.94) at −0.95 eV, and stays above half of that from −2.78 to −0.23 eV, which reaches beyond those 1.5 eV. It is lowest (0.017) at +1.40 eV."]}], "notes_on_the_results": {"notes": ["Within 1.5 eV of the Fermi level the density of states, per eV and atom and averaged over about 0.1 eV, is highest (0.94) at −0.95 eV. It stays above half of that from −2.78 to −0.28 eV, which reaches beyond those 1.5 eV. Within 1.5 eV of the Fermi level it is lowest (0.019) at +1.40 eV."]}, "run_times": {"this_property": ["Our DFT code, r²SCAN single point with density of states (12 atoms, 294 k-points, 1,440-point k-mesh for the density of states, spin-polarised): 3.7 min on 16 vCPUs (AMD EPYC)."]}}